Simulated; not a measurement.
{"formula": "Ba2Au4In3Ge", "space_group": "P-4m2", "property": "Bader charges", "method": {"name": "r²SCAN, with Bader's analysis of the density", "program": "our DFT code", "known_error": "In our tests on over 100 crystals, our DFT code's and VASP's mean charges of an element differed by 0.01 e in the median, and by about 0.3 e at most, in perchlorates, where our DFT code's match a calculation with all the electrons."}, "notes": ["Sites are numbered by element in the order of the structure's list, and are given only where an element's atoms differ by 0.05 e or more.", "A Bader charge is not an oxidation state: in a salt it's usually smaller, and in an alloy it also counts how the atoms share the space.", "Our own script averages the atoms' charges, and gives any maximum of the density on a bond between two like atoms of a non-metal or metalloid to those atoms.", "Electrons between the atoms, as in an electride, count as an atom's unless the density has a maximum there.", "The values leave out spin–orbit coupling."], "values": {"mean_charges_e": {"Ba": 1.33, "Au": -0.97, "In": 0.42, "Ge": -0.03}, "charges_of_unlike_sites_e": {"Au1": -0.9, "Au2": -0.9, "Au3": -1.05}, "mean_basin_volumes_Å3": {"Ba": 27.1, "Au": 28.4, "In": 22.0, "Ge": 22.2}}, "structure": {"cell": {"a": 4.87, "c": 10.801}, "sites": [["Ba", "2g", 0, 0.5, 0.2525], ["Au", "1a", 0, 0, 0], ["Au", "1b", 0.5, 0.5, 0], ["Au", "2g", 0, 0.5, 0.6204], ["In", "1c", 0.5, 0.5, 0.5], ["In", "2g", 0, 0.5, 0.8769], ["Ge", "1d", 0, 0, 0.5]], "relaxed_in": "r²SCAN", "starting_structure": "a calculated one from the Alexandria database"}, "ground_state": {"method": "r²SCAN", "program": "our DFT code", "energy_above_hull_meV_per_atom": 43, "magnetic_order": "none"}, "run_times": {"this_property": ["Our DFT code, r²SCAN single point with Bader charges (10 atoms, 384 k-points): 43 s on 4 vCPUs (AMD EPYC)."]}}